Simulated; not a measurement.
{"material": "Pt₃Zn on AlN(0001)", "family": "contacts to nitride semiconductors", "design": {"semiconductor": "AlN", "face": "(0001)", "contact": "Pt3Zn"}, "name": "Pt₃Zn on AlN(0001)", "semiconductor": "AlN", "semiconductor_face": "(0001)", "contact": "Pt3Zn", "contact_structure": "relaxed from COD 1522607", "contact_space_group": "Pm-3m", "spin": "none, so any magnetic order is left out", "terminating_element": null, "segregated_element": null, "method": "Periodic cells of alternating semiconductor and contact, each with two interfaces and its own orientation of the contact, which takes the strain. The learned potential PET-MAD chose each cell's endings and arrangement. Our DFT code then relaxed all but the semiconductor's middle in r²SCAN (PAW, 480 eV). A barrier joins r²SCAN's Fermi level to the bulk's HSE06 band edges through the electrostatic potential in that middle, with spin–orbit coupling in the valence edge. It is the named face's, and the interface energy is the mean of that face's and the opposite one's. The interface energy is against the bulk semiconductor and the strained contact, whose strain energy is the learned potential's, at the chemical potentials given, which are in the middle of any range that is left free, and against the pure element for any added atoms. That with no reservoir has each cell at the potentials that favour it least, of those that the two crystals allow. A relaxation has settled once its forces are under 0.12 eV/Å and the next step promises under 0.03 eV, or once they are under 0.35 eV/Å and two steps have gained under 0.03 eV.", "check_against_measurements": {"summary": "This method failed its comparison with measurements on such contacts. Against published electron barriers of 13 contacts on GaN and AlN, it was 1.16 eV off (root mean square), though studies of n-type and p-type layers differ by more than that among themselves. Within one study, the difference between two contacts was 1.00 eV off, which is worse than the 0.42 eV of predicting none. AlGaN₂, BN, most compounds and interface energies are unchecked. That comparison came before the search was made to favour stoichiometric faces, and a rerun of most of its cases was still worse than predicting none. The calculated gaps of GaN and AlN are 3.15 and 5.61 eV, against a measured 3.43 (Liu et al., MRS Proceedings) and 6.02 (Physical Review B 82, 075208, 2010). So these values are this method's, and aren't known to be a real contact's.", "properties": {}}, "notes": ["with one cell, the barrier is that of the arrangement found, and another search could give a different one", "on this polar face the barrier is rough, as the potential's slope in the semiconductor's middle is followed in a straight line to the face", "every interface is clean and at 0 K; the search lets the outer 3 to 4 Å of each crystal mix, which for a reactive metal can take up most or all of the contact, as that may be only 11 Å thick", "the search is short and can miss the lowest arrangement, and the barriers have no image lowering or band bending", "the k-mesh is shifted to leave out the zone's centre, so states at a band's very edge aren't sampled; a negative barrier means that the Fermi level lies in the band, and its size is rough", "VASP supplied the band edges' small steps from the k-mesh to the true extrema, and the spin–orbit shift", "in choosing the cells, any more or less N than a stoichiometric face has was priced at whichever end of the semiconductor's range of chemical potentials favours it least", "the search could add or remove outer atoms, so the element that meets the contact needn't be the one that usually ends this face"], "electron_barrier_eV": 3.27, "hole_barrier_eV": 2.34, "hse06_band_gap_eV": 5.61, "interface_energy_J_per_m2": 1.29, "interface_energy_with_no_reservoir_J_per_m2": 1.68, "values_are": "means over the cells", "cells_without_a_result": 0, "barrier_standard_error_eV": 0.27, "barrier_standard_error_is": "from the 0.27 eV by which such a contact's cells usually scatter", "chemical_potentials_against_the_elements_eV": {"Al": -1.63, "N": -1.63, "Pt": -0.24, "Zn": -0.73}, "cells": [{"contact_face": "(111)", "contact_strains_percent": [-2.4, -2.4], "area_angstrom2": 25.1, "formula": "Al27N27Pt16Zn7", "electron_barrier_eV": 3.27, "hole_barrier_eV": 2.34, "interface_energy_J_per_m2": 1.29, "rough_electron_barrier_at_the_opposite_face_eV": 3.87, "k_mesh": [6, 6, 1], "largest_force_eV_per_angstrom": 0.057, "relaxation_settled": true, "thickest_mixed_layer_angstrom": 0.0, "contact_atoms": 23, "contact_atoms_over_3.6_angstrom_from_the_semiconductors": 16, "structure_from_the_learned_potential": {"lattice_angstrom": [[0.0, 5.38, 0.0], [-4.659, -2.69, 0.0], [0.233, 1.189, 36.267]], "species": ["Zn", "Pt", "Pt", "Pt", "Pt", "Zn", "Zn", "N", "N", "N", "Al", "Al", "Al", "N", "N", "N", "Al", "Al", "Al", "N", "N", "N", "Al", "Al", "Al", "N", "N", "N", "Al", "Al", "Al", "N", "N", "N", "Al", "Al", "Al", "N", "N", "N", "Al", "Al", "Al", "N", "N", "N", "Al", "Al", "Al", "N", "N", "N", "Al", "Al", "Al", "N", "N", "N", "Al", "Al", "Al", "Pt", "Pt", "Pt", "Pt", "Pt", "Zn", "Pt", "Zn", "Zn", "Pt", "Pt", "Pt", "Zn", "Pt", "Pt", "Pt"], "cartesian_positions_angstrom": [[-0.302, 4.867, -14.464], [-2.602, 3.593, -14.296], [-2.579, 0.907, -14.336], [-0.241, 2.227, -14.285], [-4.396, -2.299, -12.228], [-1.698, 2.418, -12.164], [-3.191, -0.062, -12.143], [-1.56, 2.678, -10.234], [-0.002, 5.368, -10.201], [-3.105, 0.003, -10.21], [-1.556, 4.469, -9.685], [-0.006, 1.793, -9.664], [-3.107, 1.789, -9.653], [-1.552, 4.478, -7.772], [-0.002, 1.792, -7.757], [-3.106, 1.792, -7.753], [-3.104, -0.004, -7.178], [-1.552, 2.69, -7.174], [-0.003, -0.002, -7.175], [-3.105, -0.002, -5.272], [-0.001, -0.002, -5.27], [-1.553, 2.69, -5.27], [-0.0, 1.792, -4.685], [-1.553, 4.482, -4.683], [-3.106, 1.792, -4.685], [0.0, 1.793, -2.781], [-1.553, 4.483, -2.781], [-3.106, 1.793, -2.781], [-3.106, 0.0, -2.193], [0.0, 0.0, -2.193], [-1.553, 2.69, -2.193], [-3.106, 0.0, -0.294], [0.0, 0.0, -0.294], [-1.553, 2.69, -0.294], [0.0, 1.793, 0.294], [-1.553, 4.483, 0.294], [-3.106, 1.793, 0.294], [0.0, 1.793, 2.193], [-1.553, 4.483, 2.193], [-3.106, 1.793, 2.193], [-3.106, 0.0, 2.781], [0.0, 0.0, 2.781], [-1.553, 2.69, 2.781], [-3.107, 0.001, 4.683], [0.001, 0.0, 4.684], [-1.553, 2.691, 4.682], [-0.001, 1.794, 5.27], [-1.554, 4.484, 5.269], [-3.104, 1.794, 5.27], [-4.66, -0.893, 7.176], [-1.554, -0.894, 7.174], [-3.102, 1.795, 7.176], [0.0, 0.001, 7.752], [-3.106, 0.002, 7.758], [-1.552, 2.696, 7.762], [-0.001, -0.001, 9.665], [-3.11, 0.002, 9.676], [-1.551, 2.698, 9.685], [-3.098, 1.791, 10.289], [-0.01, 1.781, 10.287], [-1.554, -0.873, 10.312], [-1.626, 0.851, 12.615], [-3.951, 2.199, 12.66], [-1.632, 3.563, 12.726], [-3.968, -0.499, 12.716], [-2.441, 2.227, 15.082], [-2.414, -0.449, 14.983], [-0.113, 3.599, 15.097], [-0.102, 0.901, 14.976], [-1.541, 3.384, 17.334], [-1.526, 0.669, 17.244], [-3.857, 2.006, 17.412], [-3.854, -0.679, 17.215], [-3.096, 0.737, 19.641], [-3.102, 3.449, 19.579], [-0.773, 2.098, 19.569], [-0.782, 4.783, 19.644]]}, "structure_relaxed_in_r2scan": {"lattice_angstrom": [[0.0, 5.38, 0.0], [-4.659, -2.69, 0.0], [0.255, 1.235, 36.274]], "species": ["Zn", "Pt", "Pt", "Pt", "Pt", "Zn", "Zn", "N", "N", "N", "Al", "Al", "Al", "N", "N", "N", "Al", "Al", "Al", "N", "N", "N", "Al", "Al", "Al", "N", "N", "N", "Al", "Al", "Al", "N", "N", "N", "Al", "Al", "Al", "N", "N", "N", "Al", "Al", "Al", "N", "N", "N", "Al", "Al", "Al", "N", "N", "N", "Al", "Al", "Al", "N", "N", "N", "Al", "Al", "Al", "Pt", "Pt", "Pt", "Pt", "Pt", "Zn", "Pt", "Zn", "Zn", "Pt", "Pt", "Pt", "Zn", "Pt", "Pt", "Pt"], "cartesian_positions_angstrom": [[-0.287, 4.883, -14.473], [-2.592, 3.624, -14.289], [-2.556, 0.935, -14.323], [-0.218, 2.254, -14.268], [-4.356, -2.308, -12.221], [-1.704, 2.396, -12.169], [-3.225, -0.034, -12.14], [-1.562, 2.675, -10.236], [-0.005, 5.368, -10.192], [-3.109, 0.003, -10.203], [-1.56, 4.47, -9.686], [-0.008, 1.79, -9.659], [-3.11, 1.788, -9.648], [-1.554, 4.475, -7.768], [-0.004, 1.792, -7.753], [-3.106, 1.791, -7.747], [-3.105, -0.006, -7.175], [-1.554, 2.689, -7.168], [-0.005, -0.004, -7.175], [-3.106, -0.003, -5.27], [-0.002, -0.002, -5.27], [-1.554, 2.69, -5.266], [-0.001, 1.791, -4.685], [-1.554, 4.482, -4.682], [-3.107, 1.791, -4.686], [0.0, 1.793, -2.781], [-1.553, 4.483, -2.781], [-3.106, 1.793, -2.781], [-3.106, 0.0, -2.193], [0.0, 0.0, -2.193], [-1.553, 2.69, -2.193], [-3.106, 0.0, -0.294], [0.0, 0.0, -0.294], [-1.553, 2.69, -0.294], [0.0, 1.793, 0.294], [-1.553, 4.483, 0.294], [-3.106, 1.793, 0.294], [0.0, 1.793, 2.193], [-1.553, 4.483, 2.193], [-3.106, 1.793, 2.193], [-3.106, 0.0, 2.781], [0.0, 0.0, 2.781], [-1.553, 2.69, 2.781], [-3.107, 0.003, 4.683], [-0.0, 0.003, 4.685], [-1.554, 2.692, 4.681], [-0.001, 1.798, 5.27], [-1.554, 4.485, 5.268], [-3.105, 1.796, 5.27], [-4.661, -0.889, 7.172], [-1.556, -0.892, 7.169], [-3.104, 1.799, 7.172], [-0.002, 0.005, 7.751], [-3.107, 0.006, 7.76], [-1.554, 2.699, 7.765], [-0.002, 0.007, 9.647], [-3.112, 0.01, 9.664], [-1.553, 2.706, 9.677], [-3.103, 1.8, 10.287], [-0.009, 1.786, 10.277], [-1.553, -0.862, 10.303], [-1.62, 0.834, 12.626], [-3.94, 2.179, 12.661], [-1.632, 3.55, 12.701], [-3.97, -0.518, 12.698], [-2.423, 2.196, 15.097], [-2.409, -0.486, 14.985], [-0.092, 3.56, 15.088], [-0.095, 0.856, 14.997], [-1.549, 3.362, 17.347], [-1.544, 0.657, 17.251], [-3.88, 1.986, 17.413], [-3.869, -0.706, 17.224], [-3.09, 0.753, 19.636], [-3.099, 3.466, 19.593], [-0.769, 2.116, 19.589], [-0.782, 4.8, 19.647]]}}], "notes_on_the_results": {"notes": ["the search could add or remove atoms at the chemical potentials given, as if from a reservoir, and the interface energy includes what that gained; had the two crystals been their only source, with pure elements left over, the same cells would give 1.68 J/m², or less if those elements reacted in turn"]}, "run_times": ["structure search with the learned potential PET-MAD, 2 runs (77 to 137 atoms): 430 to 612 s each on 16 vCPUs (AMD EPYC).", "r²SCAN relaxation in our DFT code (77 atoms): 113 s on 16 vCPUs (Intel Xeon).", "r²SCAN single point in our DFT code (77 atoms): 265 s on 16 vCPUs (Intel Xeon)."]}